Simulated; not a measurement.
{"formula": "BiSe2", "space_group": "C2/m", "property": "point defect", "of": {"defect": "Sb on Se's site", "site": ["Se", "4i", 0.4181, 0, 0.0426]}, "method": {"name": "DD-RSH-CAM supercell at one k-point, with the atoms held where r²SCAN+rVV10 left them after a search in PBEsol, and corrected for its size", "program": "VASP 6.6.1, with our DFT code for the band gap and the permittivities, and pydefect 0.10.1 for the correction", "known_error": "Four deep acceptors' levels were 0.4 to 1.2 eV deeper than measured."}, "notes": ["Charges from +1 to −1 were calculated, in a supercell of 48 atoms whose images lie 10.9 Å apart. There, at one mean-value k-point, away from Γ, VASP relaxed ten defect structures with PBEsol, and then, with r²SCAN+rVV10, the best at each charge that the defect held. A relaxation stops, often at its first step in the second functional, once it is predicted to gain under 4 meV more in the first or 8 meV in the second, and that gain is counted. One that runs out of steps may have up to 50 meV left. The size correction (after Kumagai and Oba) uses a static permittivity of 16 to 101 by axis, from our DFT code's perturbation theory with r²SCAN. That functional gives this crystal a direct gap of only 0.54 eV, so the permittivity is a rough one, from a coarse k-mesh that avoids the points of high symmetry. Of two sites it is on the one that is lowest at a charge of −1, by 0.68 eV in PBEsol. Its other charges were started only there, and on another site its levels may differ.", "Only the nearest neighbours are listed, so longer bonds may be left out.", "The remaining notes are on the crystal's structure and ground state.", "A crystal with this formula and space group has been made, but this one began from another, predicted structure, and needn't have the same arrangement of atoms.", "The ground state's two gaps alone don't show whether spin–orbit coupling has inverted the bands.", "Without spin–orbit coupling, the gap in r²SCAN+rVV10 of a compound of Pb, Bi or Po can be far wider than the real one, as it is in PbTe and Bi₂Te₃.", "With spin–orbit coupling a gap in r²SCAN+rVV10 is usually too narrow, unless the bands are inverted, so it needn't be nearer the real one than the gap without."], "caution": "Some of these results are doubtful; see the notes after them.", "values": {"host_band_gap_eV": 0.68}, "structure": {"cell": {"a": 10.944, "b": 4.174, "c": 9.276, "beta": 127.7}, "sites": [["Bi", "4i", 0.0419, 0, 0.3251], ["Se", "4i", 0.3126, 0, 0.3795], ["Se", "4i", 0.4181, 0, 0.0426]], "relaxed_in": "r²SCAN+rVV10", "starting_structure": "a calculated one from the Alexandria database"}, "ground_state": {"method": "r²SCAN+rVV10", "program": "our DFT code", "energy_above_hull_meV_per_atom": 41, "magnetic_order": "none"}, "notes_on_the_results": {"notes": ["Those differ slightly, which adds to the error of any difference between the runs, and can by itself fail a check.", "VASP then ran DD-RSH-CAM on two of the defect's structures and on the perfect cell, with the atoms held. Those are the states that were stable in r²SCAN or might become so, and the hybrid hasn't tested any other charge. The valence-band top is the perfect cell's highest level, moved by r²SCAN's step from its k-point to the true top, and the gap of 0.7 eV is DD-RSH-CAM's by our DFT code. These values leave out spin–orbit coupling, which narrows the ground state's gap by 0.36 eV. DD-RSH-CAM's share of exact exchange falls from 100% at short range to 6% at long range, which is the inverse of the crystal's electronic permittivity, and is half way between at 0.4 Å.", "As the Fermi level rises through the gap, the defect's charge seems to go from +1 to −1. (+1/−1) isn't settled: at a charge of 0, not every starting structure settled in the search for a distortion that traps its electron. Whatever that state's energy, the charges +1 and −1 cross 0.64 eV above the valence-band top and 0.04 eV below the conduction-band bottom, so the donor level is at least that deep. The charge of −1 may not be stable at all, since the state at a charge of 0 may lie lower.", "Counting from the valence-band top, the study from r²SCAN+rVV10's energies, in HSE06's gap of 0.8 eV, has (+1/−1) unsettled at 0.60 eV.", "At a charge of −1, it has 1 Se at 2.60 Å and 2 Bi at 2.98 Å, where Se had 1 Se at 2.36 Å and 2 Bi at 2.95 Å, and lies 0.3 Å off the site. At a charge of +1, it has 2 Se at 2.56 to 2.68 Å and 1 Bi at 3.08 Å, where Se had 1 Se at 2.36 Å and 1 Bi at 2.95 Å, and lies 0.6 Å off the site.", "Not every starting structure settled in the search for a distortion that traps an electron at a charge of +1, so a lower state at a charge of 0 may have been missed.", "The remaining notes are on the crystal's structure and ground state.", "Another structure of this formula, one from the Materials Project in space group C2/m too but with its atoms arranged differently, lies 26 meV per atom below the crystal."]}, "run_times": {"this_property": ["Our DFT code, r²SCAN DFPT permittivity and Born charges with their ground state (6 atoms, 240 k-points, further k-points of its own for the field's response): 63 s on 16 vCPUs (AMD EPYC).", "Our DFT code, RPA@r²SCAN dielectric matrix at one q-point with its ground state (6 atoms, 3 k-points, 699 empty bands, 150 eV screening cutoff): 11 s on 16 vCPUs (Intel Xeon).", "Our DFT code, DD-RSH-CAM single point (6 atoms, 108 k-points): 82 s on 16 vCPUs (Intel Xeon).", "Our DFT code, DD-RSH-CAM's screened stand-in single point with band energies (6 atoms, 108 k-points, bands at 9 k-points): 2.5 min on 16 vCPUs (Intel Xeon).", "Our DFT code, r²SCAN single point, 2 runs (6 atoms): 7 s (72 k-points) and 15 s (240 k-points) on 4 vCPUs (AMD EPYC).", "Our DFT code, r²SCAN single point with band energies (6 atoms, 160 k-points, bands at 226 k-points): 12 s on 16 vCPUs (AMD EPYC).", "Our DFT code, r²SCAN single point with band energies, 2 runs (6 atoms, 160 k-points): 14 s (bands at 60 k-points) and 18 s (bands at 101 k-points) on 4 vCPUs (AMD EPYC).", "Our DFT code, HSE06 single point with band energies (6 atoms, 108 k-points, bands at 9 k-points): 2.4 min on 16 vCPUs (Intel Xeon).", "Our DFT code, r²SCAN single point with band energies (6 atoms, 135 k-points, bands at 4 k-points): 14 s on 4 vCPUs (Intel Xeon).", "Our DFT code, r²SCAN DFPT permittivity and Born charges with their ground state (6 atoms, 60 k-points): 2.0 min on 16 vCPUs (Intel Xeon).", "Our DFT code, r²SCAN DFPT Γ-point phonons with their ground state (6 atoms, 60 k-points): 3.4 min on 16 vCPUs (Intel Xeon).", "pydefect, finite-size charge corrections, 11 runs: 2 to 4 s each on 4 vCPUs (Intel Xeon), summing to 29 s.", "Its runs, timed or not, include those on the perfect crystal, and the semilocal search for the defect's structures."]}}